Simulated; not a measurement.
{"formula": "SrAuSb", "space_group": "P6_3/mmc", "property": "Mössbauer parameters", "of": {"nucleus": "121Sb"}, "method": {"name": "r²SCAN+rVV10", "program": "dft", "known_error": "In our tests its isomer shifts missed 16 measured ones by 0.5 mm/s on average, and its quadrupole couplings missed 83 measured ones of various elements, three of them Sb's, by 10% in the median."}, "notes": ["The parameters are for atoms at rest. Velocities are for the γ ray of 37.13 keV. The coupling is eQVzz, for the ground level's tabulated quadrupole moment Q of −543 mb (Stone, IAEA, INDC(NDS)-0833, 2021).", "The isomer shift is against InSb, from the density at the nucleus by a straight line that is fitted to the measured shifts of 16 sites. In our tests that line put InSb itself at +0.47 mm/s, and not at zero. How well it ranks similar crystals hasn't been tested.", "Spin–orbit coupling is left out, which can move the gradients at and beside Au and Sb. In our tests it moved some heavy elements' by next to nothing, and Bi's in Bi₂Se₃ by over half."], "caution": "The crystal's structure or ground state is in some doubt; see the notes after the results.", "structure": {"cell": {"a": 4.7, "c": 8.68}, "sites": [["Sr", "2a", 0, 0, 0], ["Au", "2c", "1/3", "2/3", 0.25], ["Sb", "2d", "1/3", "2/3", 0.75]], "relaxed_in": "r²SCAN+rVV10", "starting_structure": "a calculated one from the Open Quantum Materials Database"}, "values": {"sites": {"Sb": {"isomer_shift_mm_per_s": 1.4, "quadrupole_coupling_mm_per_s": 9.74, "Vzz_1e21_V_per_m2": -22.2, "asymmetry": 0, "Vzz_axis": "along c"}}}, "ground_state": {"method": "r²SCAN+rVV10", "program": "dft", "energy_above_hull_meV_per_atom": 0, "magnetic_order": "none"}, "notes_on_the_results": {"notes": ["By Löwdin's projections, Sb's valence shell holds 1.53 s and 3.94 p electrons, of which the p orbital along the axis of Vzz holds 1.47 electrons, and the two across it 1.24 each on average. These counts move charge from anions to cations, so they compare only between sites with like neighbours, and to about 0.03 electron. In our tests such counts followed large changes of a gradient, but not always those of about 10%. In a few test crystals an s electron was worth about −19 mm/s of shift, and a p electron +1.", "The remaining notes are on the crystal's structure and ground state.", "The crystal's relaxation began in space group P6_3mc with 6 atoms in the primitive cell, and ended within 0.03 Å of the higher symmetry of space group P6_3/mmc.", "Learned potentials relaxed some other structures of this formula and put them higher, and DFT didn't calculate them, so one may still be lower."]}, "run_times": {"this_property": ["r²SCAN+rVV10 single point with electric field gradients (6 atoms, 3,000 k-points): 10 s on 16 vCPUs (AMD EPYC).", "r²SCAN+rVV10 single point with electric field gradients (6 atoms, 1,568 k-points): 21 s on 4 vCPUs (AMD EPYC).", "r²SCAN+rVV10 single point (6 atoms, 726 k-points): 14 s on 4 vCPUs (AMD EPYC).", "Together these used 5.0 vCPU-minutes."]}}